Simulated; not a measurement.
{"formula": "NbMo", "space_group": "P4/nmm", "property": "relaxed structure and formation energy", "method": {"name": "r²SCAN", "program": "dft", "known_error": "On alloys and other crystals with few anions or none in our tests, it missed measured formation enthalpies by 0.05 eV per atom and volumes by 1.5% on average. Its competing phases and elements may have used any of our builds. Put on one zero, their energies agreed within 0.13 meV per atom in nine of ten, but about one magnetic run in fifty ended in another state."}, "notes": ["A learned potential took the relaxation's first steps, and DFT finished it. No distortion of lower symmetry was looked for, except any that an order of spins or orbitals brings, so the crystal may be unstable against one.", "The hull is built from a list of measured and predicted phases of these elements, in the same method. Most of those were relaxed by a learned potential and then loosely by DFT, which in a few left the potential's cell as it was.", "In our tests the cohesive energies of 22 transition metals missed by 0.4 eV per atom on average, and a compound carries its elements' errors in proportion.", "The states at the Fermi level are averaged over about 0.1 eV.", "A label such as Nb1 counts that element's sites, in the structure's order.", "The formation energy is relative to bcc Nb and bcc Mo."], "caution": "Some of these results are doubtful; see the notes after them.", "values": {"formation_energy_eV_per_atom": -0.087, "energy_above_hull_meV_per_atom": 43, "cohesive_energy_eV_per_atom": 6.12, "band_gap_eV": 0.0, "states_at_fermi_level_per_eV_per_atom": 0.57, "unenhanced_sommerfeld_coefficient_mJ_per_K2_per_mol_of_atoms": 1.34, "density_g_per_cm3": 9.41, "volume_Å3_per_atom": 16.66, "magnetic_order": "none", "dimensions_of_bonding": 3, "is_polar": false, "nearest_neighbours_Å": {"Nb–Mo": 2.76, "Mo–Mo": 2.77}, "neighbours": {"Nb1": "6 Mo (4 at 2.80 and 2 at 3.23 Å) and 8 Nb (4 at 2.82 and 4 at 3.21 Å)", "Nb2": "10 Mo (4 at 2.76 and 6 at 3.15 to 3.31 Å) and 4 Nb at 2.82 Å", "Mo1": "6 Nb (4 at 2.76 and 2 at 3.23 Å) and 8 Mo (4 at 2.77 and 4 at 3.21 Å)", "Mo2": "4 Mo at 2.77 Å and 10 Nb (4 at 2.80 and 6 at 3.15 to 3.31 Å)"}, "lowest_mixture_of_other_formulas": [{"formula": "Nb4Mo5", "space_group": "P-3m1", "share_of_atoms": 0.5, "formation_energy_eV_per_atom": -0.133, "structure_is_by_analogy": true}, {"formula": "Nb5Mo4", "space_group": "P-3m1", "share_of_atoms": 0.5, "formation_energy_eV_per_atom": -0.125, "structure_is_by_analogy": true}], "energy_above_that_mixture_meV_per_atom": 41}, "measured": ["Measured on Nb0.5Mo0.5 (alloy, bcc, Im-3m): Sommerfeld coefficient 2.01 mJ/(K²·mol of atoms)."], "structure": {"origin_choice": 2, "cell": {"a": 4.543, "c": 6.457}, "sites": [["Nb", "2a", 0.75, 0.25, 0], ["Nb", "2c", 0.25, 0.25, 0.2575], ["Mo", "2b", 0.75, 0.25, 0.5], ["Mo", "2c", 0.25, 0.25, 0.7453]], "relaxed_in": "r²SCAN", "before_relaxation": {"source": "a calculated one from the Alexandria database", "space_group": "P4/nmm", "origin_choice": 2, "cell": {"a": 4.57, "c": 6.464}, "sites": [["Nb", "2a", 0.75, 0.25, 0], ["Nb", "2c", 0.25, 0.25, 0.2571], ["Mo", "2b", 0.75, 0.25, 0.5], ["Mo", "2c", 0.25, 0.25, 0.7454]]}}, "notes_on_the_results": {"notes": ["The crystal lies 43 meV per atom above another structure of this formula, one from OQMD in space group Pm-3m. That structure has a formation energy of −0.130 eV per atom and 16.7 Å³ per atom, and is listed with 2 atoms in its primitive cell. On its own mesh of k-points, that structure's gap is zero in r²SCAN.", "No lower state came from starting with parallel spins."]}, "run_times": {"relaxation_and_ground_state": ["The learned potential PET-MAD, first guess at the structure, which DFT may not use (8 atoms): 14 s on 4 vCPUs (AMD EPYC).", "r²SCAN single point, 5 runs (8 atoms): from 8 s (256 k-points, light settings) to 20 s (256 k-points, spin-polarised, light settings) on 4 vCPUs (Intel Xeon), summing to 69 s.", "r²SCAN relaxation (8 atoms, 256 k-points, 6 steps): 19 s on 4 vCPUs (Intel Xeon).", "r²SCAN relaxation (8 atoms, 640 k-points, 5 steps): 11 s on 16 vCPUs (Intel Xeon).", "r²SCAN single point with band energies (8 atoms, 360 k-points, bands at 157 k-points): 28 s on 4 vCPUs (Intel Xeon).", "Together these used 12 vCPU-minutes."]}}